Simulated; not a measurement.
{"formula": "NaZnCrF6", "space_group": "P-31c", "property": "effective masses", "method": {"name": "r²SCAN+U without spin–orbit coupling or phonons, as the bare bands' conductivity masses, averaged over each edge's carriers at 300 K", "program": "The DFT code and BoltzTraP2 26.3.1"}, "notes": ["A carrier's mass is the harmonic mean over directions.", "The distance to the next band is the least at one k-point, among the states within 0.1 eV of the edge.", "A density-of-states mass is that of one band with both spins which would hold as many carriers.", "The moments are held in their order, which a real crystal may have lost at 300 K. Another order, even of nearly the same energy, can halve or double a heavy mass.", "Values are capped at 50 mₑ. A heavier mass is only rough, and the interpolation's noise can make it far too light.", "These masses can depend strongly on the U, and with the same U two codes differed by a quarter in one of our tests. Real carriers in such a crystal may hop as small polarons, which are left out.", "Coordinates of k are in the reciprocal axes of the conventional cell.", "The remaining notes are on the crystal's structure and ground state.", "In our tests on five chlorides and bromides, the gap in r²SCAN with a U was up to 1.5 eV too narrow. We have tested no fluoride, whose gap may be several eV too narrow.", "r²SCAN+U can choose the wrong magnetic order, or give one to a crystal that really has none."], "caution": "Some of these results are doubtful; see the notes after them.", "structure": {"cell": {"a": 5.219, "c": 9.598}, "sites": [["Na", "2b", 0, 0, 0], ["Zn", "2c", "1/3", "2/3", 0.25], ["Cr", "2d", "2/3", "1/3", 0.25], ["F", "12i", 0.017, 0.3687, 0.6407]], "relaxed_in": "r²SCAN+U (U = 1 eV on Cr)", "starting_structure": "a calculated one from the Alexandria database"}, "values": {"electron_mass_mₑ": 31, "electron_masses_by_direction_mₑ": {"in the ab plane": 24, "along c": "over 50"}, "electron_density_of_states_mass_mₑ": 23, "effective_density_of_conduction_states_at_300_K_per_cm3": 2.7e+21, "conduction_bottom_at": "near k = (0.23, 0.23, 0.48)", "distance_to_the_next_conduction_band_of_its_spin_eV": 0.0, "distance_to_the_conduction_bottom_of_the_other_spin_eV": 0.67, "hole_mass_mₑ": 28, "hole_masses_by_direction_mₑ": {"in the ab plane": 24, "along c": 43}, "hole_density_of_states_mass_mₑ": 22, "effective_density_of_valence_states_at_300_K_per_cm3": 2.7e+21, "valence_top_at": "near k = (0.47, 0.05, 0.26)", "distance_to_the_next_valence_band_of_its_spin_eV": 0.0, "distance_to_the_valence_top_of_the_other_spin_eV": 1.41}, "ground_state": {"method": "r²SCAN+U", "program": "dft", "energy_above_hull_meV_per_atom": 3, "magnetic_order": "ferromagnetic", "kind_of_order_is_decided_in_this_method": false}, "notes_on_the_results": {"notes": ["The conduction band comes within 0.02 eV of its bottom at a point near k = (0.47, 0.05, 0.26) too.", "Electrons, whose edge lies at a point near k = (0.23, 0.23, 0.48): 24.4 mₑ in the ab plane and 61 along c, with a harmonic mean of 30.5. Their band comes within 0.02 eV of that edge at a point near k = (0.47, 0.05, 0.26), where the gap counts as direct. Their density-of-states mass, that of one band with both spins which would hold as many carriers as all their valleys do, is 22.6 mₑ. At the edge's own wavevector, the next band of its spin lies 0.05 eV higher. Among the states within 0.1 eV of the edge, that vertical distance falls to zero. The other spin's edge lies about 0.67 eV higher.", "The remaining notes are on the crystal's structure and ground state.", "The magnetic order is undecided, since the lowest states are too close to rank with confidence."], "on_the_method": {"known_error": "We have no test on magnets or on bands as narrow as its electrons' and holes', whose masses depend strongly on the functional and the U, and whose real carriers often hop as small polarons."}}, "run_times": {"this_property": ["r²SCAN+U single point with band energies, 5 runs (18 atoms, 192 k-points, spin-polarised): from 6 s (bands at 2 k-points) to 82 s (bands at 320 k-points) on 16 vCPUs, summing to 2.6 min.", "BoltzTraP2, band interpolation and Boltzmann transport (18 atoms, 10 bands, 46 irreducible k-points): 6 s on 4 vCPUs (Intel Xeon).", "Together these used 41 vCPU-minutes."]}}